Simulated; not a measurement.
{"formula": "SbPS4", "space_group": "P-1", "property": "point defect", "of": {"defect": "Mg on Sb's site", "site": ["Sb", "2i", 0.1436, 0.9837, 0.342]}, "method": {"name": "HSE06 supercell at one k-point, with the atoms held where r²SCAN+rVV10 left them after a search in PBEsol, and corrected for its size", "program": "VASP 6.6.1, with our DFT code for the band gap and the permittivities, and pydefect 0.10.1 for the correction", "known_error": "Only two deep acceptors' levels were checked, which were 0.06 and 0.13 eV deeper than measured."}, "notes": ["Charges from +1 to −1 were calculated, in a supercell of 144 atoms whose images lie 12.6 Å apart. There, at one mean-value k-point, away from Γ, VASP relaxed twelve defect structures with PBEsol, and then, with r²SCAN+rVV10, the best at each charge that the defect held. A relaxation stops, often at its first step in the second functional, once it is predicted to gain under 4 meV more in the first or 8 meV in the second, and that gain is counted. One that runs out of steps may have up to 50 meV left. The size correction (after Kumagai and Oba) uses a static permittivity of 7 to 22 by axis. Of three sites it is on the one that is lowest at a charge of −1, by 0.01 and 0.02 eV in PBEsol. Its other charges were started only there, and on another site its levels may differ. Of the six sites that Sb has, only three were calculated.", "This Mg has no valence electron left to give once the defect's charge is −1, so at +1 the further holes are on the host's atoms. Only the nearest neighbours are listed, so longer bonds may be left out.", "The remaining notes are on the crystal's structure and ground state.", "The gap in r²SCAN+rVV10 is typically 20 to 30% too narrow, by our tests."], "caution": "Some of these results are doubtful; see the notes after them.", "values": {"host_band_gap_eV": 2.75, "stable_charges": null, "transition_levels": [{"charges": "+1/-1", "above_valence_band_eV": null, "below_conduction_band_eV": null}]}, "structure": {"cell": {"a": 6.322, "b": 13.014, "c": 22.477, "alpha": 89.91, "beta": 90.07, "gamma": 93.39}, "sites": [["Sb", "2i", 0.085, 0.4965, 0.3203], ["Sb", "2i", 0.1194, 0.773, 0.0878], ["Sb", "2i", 0.1436, 0.9837, 0.342], ["Sb", "2i", 0.3522, 0.9945, 0.8212], ["Sb", "2i", 0.385, 0.2706, 0.5869], ["Sb", "2i", 0.4142, 0.4834, 0.8418], ["P", "2i", 0.066, 0.4323, 0.1751], ["P", "2i", 0.114, 0.7965, 0.4467], ["P", "2i", 0.1411, 0.023, 0.1287], ["P", "2i", 0.3572, 0.9337, 0.6752], ["P", "2i", 0.3999, 0.2946, 0.9451], ["P", "2i", 0.4267, 0.5197, 0.6295], ["S", "2i", 0.0066, 0.5787, 0.1997], ["S", "2i", 0.0317, 0.76, 0.3612], ["S", "2i", 0.0502, 0.9126, 0.1895], ["S", "2i", 0.1194, 0.9032, 0.8997], ["S", "2i", 0.1548, 0.1983, 0.5022], ["S", "2i", 0.1578, 0.9253, 0.6037], ["S", "2i", 0.189, 0.1911, 0.9845], ["S", "2i", 0.2133, 0.6468, 0.8476], ["S", "2i", 0.2424, 0.6308, 0.6615], ["S", "2i", 0.1953, 0.8671, 0.7469], ["S", "2i", 0.2645, 0.4458, 0.5601], ["S", "2i", 0.2671, 0.4364, 0.943], ["S", "2i", 0.211, 0.3665, 0.2474], ["S", "2i", 0.282, 0.938, 0.4431], ["S", "2i", 0.2838, 0.9471, 0.0599], ["S", "2i", 0.2626, 0.424, 0.1036], ["S", "2i", 0.301, 0.6949, 0.4873], ["S", "2i", 0.2962, 0.4068, 0.3998], ["S", "2i", 0.3539, 0.1345, 0.1595], ["S", "2i", 0.3331, 0.7017, 0.0025], ["S", "2i", 0.3852, 0.1469, 0.348], ["S", "2i", 0.4526, 0.0795, 0.7004], ["S", "2i", 0.4726, 0.2599, 0.8594], ["S", "2i", 0.4906, 0.409, 0.6901]], "relaxed_in": "r²SCAN+rVV10", "starting_structure": "a measured one from the Crystallography Open Database"}, "ground_state": {"method": "r²SCAN+rVV10", "program": "our DFT code", "energy_above_hull_meV_per_atom": 0, "magnetic_order": "none"}, "notes_on_the_results": {"notes": ["VASP then ran HSE06 on two of the defect's structures and on the perfect cell, with the atoms held. Those are the states that were stable in r²SCAN or might become so, and the hybrid hasn't tested any other charge. The valence-band top is the perfect cell's highest level, moved by r²SCAN's step from its k-point to the true top, and the gap of 2.7 eV is HSE06's by our DFT code. These values leave out spin–orbit coupling, which narrows the ground state's gap by 0.04 eV.", "As the Fermi level rises through the gap, the defect's charge seems to go from +1 to −1. (+1/−1) isn't settled: at a charge of 0, the search for a trapped hole found only one that has at most a quarter of its orbital on any one atom, and whose depth this method can't give. Such a carrier can still be a small polaron that one atom shares with its neighbours. By r²SCAN or r²SCAN+rVV10, with the self-interaction taken out, most that we examined had over two thirds of their orbital on seven atoms. Whatever that state's energy, the charges +1 and −1 cross 0.65 eV above the valence-band top and 2.10 eV below the conduction-band bottom, so the acceptor level is at least that deep. The charge of +1 may not be stable at all, since the state at a charge of 0 may lie lower.", "Counting from the valence-band top, the study from r²SCAN+rVV10's energies, in the same gap, has (+1/−1) unsettled at 0.55 eV.", "At a charge of −1, it has 5 S at 2.48 to 2.65 Å, where Sb had 5 S at 2.52 to 2.99 Å, and lies 0.5 Å off the site. At a charge of +1, it has 6 S at 2.52 to 2.83 Å and 1 P at 2.78 Å, where Sb had 5 S at 2.52 to 2.99 Å (of which 2 S are now 3.67 to 4.25 Å away), and lies 1.3 Å off the site, and one S atom has moved 1.4 Å towards the defect's site, and two S have formed a bond of 2.04 Å.", "HSE06 often makes so wide a gap too narrow, by a few tenths of an eV or, in the widest, by over 2 eV, so levels may lie further from one edge or both than is given, and one just inside the true gap may be missed."]}, "run_times": {"this_property": ["Our DFT code, r²SCAN single point, 2 runs (72 atoms): 3 s (6 k-points) and 3 s (24 k-points) on one H100 GPU.", "Our DFT code, r²SCAN single point with band energies, 3 runs (72 atoms, 6 k-points): from 24 s (bands at 14 k-points) to 55 s (bands at 32 k-points) on 16 vCPUs (AMD EPYC), summing to 2.2 min.", "Our DFT code, r²SCAN single point with band energies (72 atoms, 12 k-points, bands at 4 k-points): 4 s on one H100 GPU.", "Our DFT code, HSE06 single point (72 atoms, 4 k-points): 5.5 min on 32 vCPUs (AMD EPYC).", "Our DFT code, r²SCAN DFPT Γ-point phonons, permittivity and Born charges with their ground state (72 atoms, 8 k-points, further k-points of its own for the field's response): 53 min on 16 vCPUs (Intel Xeon).", "pydefect, finite-size charge corrections, 24 runs: 2 to 12 s each on 4 vCPUs, summing to 99 s.", "Its runs, timed or not, include those on the perfect crystal, and the semilocal search for the defect's structures."]}}